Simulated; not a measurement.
{"material": "amorphous Si₀.₆Ge₀.₄O₁.₄₅N₀.₃₆ on GaN", "family": "amorphous insulators on GaN and silicon carbide", "design": {"channel": "GaN", "host": "Si", "guest": "Ge", "share": 0.4, "nitrogen": 0.2}, "what": "one cell of amorphous Si₀.₆Ge₀.₄O₁.₄₅N₀.₃₆", "formula": "Ge17N16O60Si25", "method": "Quenched from the melt with the learned potential PET-MAD, which also gave the vibrations, and relaxed with its cell in r²SCAN (our DFT code). The gap with vibrations is from one snapshot, so its difference from the gap at rest is noisy. A gap is at Γ. It passes over one filled level for every 20 anions, and up to as many empty ones that are spread over fewer than ten atoms. The optical permittivity is from r²SCAN in VASP.", "check_against_measurements": {"summary": "Barriers for holes were compared with 18 photoemission values from three groups, mostly of simple oxides on GaN. A change of insulator within one group's values was 0.63 eV off, against 1.03 eV for predicting no change, but among the metal oxides alone it was hardly better than predicting no change. Barriers for electrons failed the same check (1.6 eV off, no better than no change), and oxynitrides, the interface's own dipole and the other properties are unchecked.", "properties": {"barrier for holes": {"bar": "missed, with an error in a change of 0.63 eV, where 0.5 was allowed and predicting no change gives 1.03", "least_change_taken_as_resolved": "0.65 eV"}}, "failed": {"barrier for electrons": "an error in a change of 1.63 eV, against a bar of 0.50 and 1.60 for predicting no change"}}, "known_limit": "Against 12 measured cases on GaN and SiC, ten of this method's conduction edges were within about 0.8 eV, as often high as low. MgO's was about 3 eV too low, and that of an oxide of Al and Ti 1.5 eV too high. So a change in the barrier for electrons between insulators was no better than predicting none.", "caveats": ["By our own rule, a cell is partly crystallised if its cations' strongest Bragg peak is over half a perfect crystal's. Glassy ones have 0.15 to 0.4 of it, and some lie between.", "The hybrid's gaps of these glasses can miss those of real films by about 2 eV either way. Silica's is 9.9 eV against a measured 8.9 (Afanas'ev and Stesmans, 2000), and MgO's barriers on GaN are 2.3 eV for holes and 0.1 for electrons, against a measured 1.2 and 2.8 (Supardan and colleagues, 2019)."], "quench_ps": 13.8, "partly_crystallised": false, "density_g_cm3": 2.962, "optical_permittivity_zz": 2.626, "gap_ev": {"r2scan": 3.279, "hse06": 4.331, "dielectric_dependent_pbe0": 6.33, "dielectric_dependent_pbe0_with_vibrations": 6.843}, "cations": {"Ge": {"anions_around": 3.765, "median_bond_angstrom": 1.775}, "Si": {"anions_around": 4.04, "median_bond_angstrom": 1.625}}, "largest_force_left_ev_angstrom": 0.026, "structure_from_learned_potential": {"lattice_angstrom": [[12.012, 0.0, 0.0], [0.0, 12.012, 0.0], [0.0, 0.0, 12.012]], "sites_fractional": [["O", 0.7752, 0.112, 0.8836], ["Si", 0.7704, 0.283, 0.1294], ["Si", 0.6303, 0.7656, 0.53], ["Ge", 0.2487, 0.424, 0.2657], ["O", 0.3641, 0.2121, 0.774], ["O", 0.7089, 0.2916, 0.2503], ["O", 0.1237, 0.446, 0.1917], ["O", 0.3954, 0.0387, 0.8967], ["O", 0.5355, 0.0874, 0.4526], ["Si", 0.9406, 0.9382, 0.2467], ["N", 0.5352, 0.6619, 0.556], ["Si", 0.7247, 0.4437, 0.7357], ["O", 0.9955, 0.098, 0.9451], ["N", 0.3019, 0.3087, 0.1893], ["Si", 0.805, 0.5083, 0.1377], ["Si", 0.2038, 0.0475, 0.4423], ["O", 0.6035, 0.4333, 0.4047], ["Ge", 0.9906, 0.3653, 0.7933], ["N", 0.9431, 0.5752, 0.1375], ["Si", 0.4436, 0.1609, 0.8721], ["N", 0.1824, 0.1228, 0.3196], ["N", 0.2914, 0.6414, 0.6692], ["N", 0.9322, 0.7081, 0.1264], ["O", 0.8465, 0.8656, 0.3034], ["O", 0.6932, 0.7378, 0.4128], ["N", 0.4092, 0.5048, 0.5225], ["Si", 0.3514, 0.668, 0.2055], ["O", 0.9085, 0.1596, 0.5458], ["Si", 0.2424, 0.7567, 0.996], ["N", 0.2163, 0.3864, 0.4126], ["O", 0.3244, 0.5471, 0.2571], ["O", 0.4838, 0.684, 0.2221], ["Si", 0.061, 0.7563, 0.1705], ["O", 0.7081, 0.3153, 0.7745], ["O", 0.2234, 0.6978, 0.8767], ["O", 0.8583, 0.3845, 0.1214], ["O", 0.9673, 0.0462, 0.3223], ["O", 0.2401, 0.3303, 0.9355], ["Ge", 0.7355, 0.8292, 0.7693], ["Si", 0.9872, 0.0571, 0.5898], ["O", 0.0549, 0.8671, 0.2429], ["O", 0.2837, 0.8829, 0.9771], ["Si", 0.0471, 0.1479, 0.2819], ["Si", 0.3147, 0.8343, 0.386], ["Si", 0.29, 0.9633, 0.8697], ["O", 0.9974, 0.5033, 0.3595], ["Ge", 0.9568, 0.585, 0.7544], ["Ge", 0.2359, 0.7607, 0.745], ["Si", 0.0653, 0.1112, 0.8302], ["O", 0.998, 0.0603, 0.7252], ["O", 0.1244, 0.7727, 0.0556], ["O", 0.8375, 0.168, 0.1072], ["O", 0.9074, 0.3064, 0.8998], ["Ge", 0.7091, 0.8226, 0.2924], ["O", 0.9468, 0.9278, 0.5686], ["N", 0.6223, 0.9471, 0.2842], ["Si", 0.9085, 0.641, 0.0041], ["Ge", 0.5633, 0.5103, 0.5222], ["O", 0.9906, 0.2566, 0.336], ["O", 0.8029, 0.3475, 0.4407], ["O", 0.5721, 0.1371, 0.8463], ["O", 0.3991, 0.1523, 0.3083], ["Ge", 0.2427, 0.2937, 0.7879], ["Ge", 0.7677, 0.2573, 0.893], ["O", 0.6546, 0.9429, 0.8033], ["Ge", 0.6001, 0.6359, 0.151], ["Si", 0.0416, 0.5398, 0.2385], ["N", 0.6643, 0.5026, 0.182], ["O", 0.6384, 0.9972, 0.0211], ["O", 0.2116, 0.9136, 0.4228], ["O", 0.8762, 0.8645, 0.7807], ["O", 0.6939, 0.2915, 0.0156], ["O", 0.662, 0.5245, 0.8244], ["Si", 0.4204, 0.1554, 0.4422], ["O", 0.1101, 0.8252, 0.7072], ["Si", 0.5419, 0.9611, 0.4031], ["Ge", 0.9308, 0.2851, 0.4687], ["N", 0.7608, 0.5162, 0.2764], ["O", 0.9198, 0.9758, 0.1171], ["O", 0.1113, 0.5423, 0.5542], ["O", 0.0474, 0.155, 0.1471], ["O", 0.3188, 0.6793, 0.0748], ["Si", 0.2879, 0.1707, 0.2346], ["O", 0.3168, 0.0914, 0.5008], ["Ge", 0.3117, 0.2635, 0.0447], ["Ge", 0.1912, 0.5194, 0.6763], ["O", 0.1076, 0.6571, 0.2483], ["Ge", 0.0752, 0.4322, 0.4644], ["N", 0.2604, 0.3852, 0.6656], ["Ge", 0.5918, 0.0492, 0.1591], ["O", 0.5777, 0.8882, 0.511], ["O", 0.1058, 0.0759, 0.529], ["N", 0.8706, 0.4612, 0.7337], ["O", 0.3364, 0.7381, 0.4776], ["Si", 0.3897, 0.6431, 0.5574], ["O", 0.6957, 0.7449, 0.1713], ["O", 0.2875, 0.1256, 0.1052], ["Si", 0.677, 0.6123, 0.925], ["O", 0.7141, 0.776, 0.6362], ["O", 0.9612, 0.6614, 0.8847], ["O", 0.4412, 0.2413, 0.981], ["N", 0.7872, 0.5745, 0.0066], ["Si", 0.9489, 0.1004, 0.071], ["O", 0.6616, 0.4613, 0.6189], ["N", 0.0945, 0.2476, 0.7849], ["Ge", 0.969, 0.8275, 0.6744], ["O", 0.1824, 0.0445, 0.8485], ["O", 0.4252, 0.2776, 0.4973], ["Ge", 0.3258, 0.3811, 0.5239], ["O", 0.2927, 0.7724, 0.2688], ["O", 0.9401, 0.6849, 0.65], ["O", 0.3149, 0.8826, 0.7619], ["Si", 0.7199, 0.3962, 0.3432], ["O", 0.7088, 0.7308, 0.8704], ["O", 0.4183, 0.9174, 0.3703], ["Si", 0.6585, 0.0425, 0.8945], ["O", 0.5699, 0.6253, 0.0063], ["N", 0.0804, 0.4959, 0.781]]}, "structure_after_r2scan": {"lattice_angstrom": [[12.381, 0.18, 0.085], [0.18, 12.172, 0.16], [0.085, 0.16, 11.615]], "sites_fractional": [["O", 0.7692, 0.1185, 0.8761], ["Si", 0.7795, 0.2858, 0.1331], ["Si", 0.6221, 0.7608, 0.5341], ["Ge", 0.2517, 0.4235, 0.2576], ["O", 0.359, 0.2074, 0.7601], ["O", 0.7202, 0.2922, 0.2588], ["O", 0.1305, 0.4489, 0.1821], ["O", 0.3974, 0.0293, 0.8753], ["O", 0.5222, 0.0792, 0.4598], ["Si", 0.9364, 0.9391, 0.257], ["N", 0.5326, 0.6564, 0.559], ["Si", 0.7338, 0.4534, 0.7338], ["O", 0.9988, 0.0958, 0.9431], ["N", 0.3013, 0.3051, 0.1847], ["Si", 0.8074, 0.511, 0.1442], ["Si", 0.2053, 0.0449, 0.4472], ["O", 0.6066, 0.4234, 0.4107], ["Ge", 0.9922, 0.3651, 0.792], ["N", 0.9441, 0.5745, 0.1396], ["Si", 0.4402, 0.1524, 0.8572], ["N", 0.1816, 0.1216, 0.3215], ["N", 0.2863, 0.6364, 0.673], ["N", 0.9367, 0.707, 0.1263], ["O", 0.8311, 0.8824, 0.3063], ["O", 0.6874, 0.7398, 0.4134], ["N", 0.4144, 0.5023, 0.526], ["Si", 0.3542, 0.6654, 0.2057], ["O", 0.9142, 0.1625, 0.5505], ["Si", 0.2378, 0.7654, 0.0004], ["N", 0.2215, 0.3899, 0.411], ["O", 0.329, 0.5412, 0.2486], ["O", 0.482, 0.6801, 0.2255], ["Si", 0.0568, 0.7546, 0.1801], ["O", 0.7114, 0.3277, 0.7748], ["O", 0.2094, 0.7063, 0.8822], ["O", 0.8602, 0.3878, 0.1225], ["O", 0.9719, 0.0445, 0.3288], ["O", 0.2387, 0.3267, 0.9279], ["Ge", 0.7357, 0.8328, 0.7683], ["Si", 0.9884, 0.0551, 0.5897], ["O", 0.0375, 0.8529, 0.2663], ["O", 0.2827, 0.8858, 0.9719], ["Si", 0.0492, 0.144, 0.2846], ["Si", 0.3162, 0.833, 0.3888], ["Si", 0.29, 0.9626, 0.8572], ["O", 0.0011, 0.4919, 0.3583], ["Ge", 0.9578, 0.5844, 0.7489], ["Ge", 0.2283, 0.7598, 0.7417], ["Si", 0.0689, 0.1112, 0.8261], ["O", 0.0005, 0.0547, 0.7282], ["O", 0.1291, 0.7906, 0.0724], ["O", 0.8461, 0.1714, 0.109], ["O", 0.9087, 0.2977, 0.8954], ["Ge", 0.7032, 0.8292, 0.2915], ["O", 0.9472, 0.9315, 0.5629], ["N", 0.6127, 0.9499, 0.2846], ["Si", 0.9082, 0.6421, 0.004], ["Ge", 0.5652, 0.5088, 0.5237], ["O", 0.9934, 0.2541, 0.3348], ["O", 0.8103, 0.3485, 0.4517], ["O", 0.567, 0.1373, 0.8308], ["O", 0.3917, 0.1474, 0.3098], ["Ge", 0.2389, 0.2868, 0.7802], ["Ge", 0.7714, 0.2602, 0.8915], ["O", 0.6611, 0.9509, 0.7957], ["Ge", 0.6026, 0.6386, 0.1575], ["Si", 0.0453, 0.5357, 0.2355], ["N", 0.6706, 0.5082, 0.1914], ["O", 0.6363, 0.0073, 0.0182], ["O", 0.2155, 0.9133, 0.4266], ["O", 0.8727, 0.8623, 0.7755], ["O", 0.7018, 0.295, 0.0196], ["O", 0.6737, 0.5389, 0.8204], ["Si", 0.4119, 0.1511, 0.4476], ["O", 0.1044, 0.8208, 0.6996], ["Si", 0.5305, 0.957, 0.4053], ["Ge", 0.9374, 0.2866, 0.4711], ["N", 0.7645, 0.516, 0.2875], ["O", 0.9281, 0.9777, 0.1213], ["O", 0.1114, 0.541, 0.5527], ["O", 0.0502, 0.1529, 0.1457], ["O", 0.3197, 0.6856, 0.0727], ["Si", 0.2844, 0.1691, 0.2342], ["O", 0.3111, 0.0894, 0.5095], ["Ge", 0.3116, 0.2583, 0.0378], ["Ge", 0.1898, 0.5192, 0.6796], ["O", 0.1063, 0.65, 0.2515], ["Ge", 0.0822, 0.428, 0.4674], ["N", 0.2578, 0.3866, 0.663], ["Ge", 0.5873, 0.058, 0.1584], ["O", 0.5625, 0.8798, 0.5159], ["O", 0.106, 0.0722, 0.5324], ["N", 0.8752, 0.4644, 0.7324], ["O", 0.3422, 0.7418, 0.4885], ["Si", 0.3912, 0.6386, 0.5637], ["O", 0.6904, 0.7496, 0.1708], ["O", 0.2837, 0.1243, 0.1022], ["Si", 0.683, 0.6197, 0.9271], ["O", 0.7058, 0.7713, 0.6396], ["O", 0.9595, 0.6624, 0.8798], ["O", 0.4357, 0.2281, 0.9708], ["N", 0.7909, 0.5791, 0.0088], ["Si", 0.9542, 0.1009, 0.0727], ["O", 0.6748, 0.4735, 0.6127], ["N", 0.0942, 0.2464, 0.7782], ["Ge", 0.9672, 0.8259, 0.6688], ["O", 0.1872, 0.0495, 0.8411], ["O", 0.4191, 0.2727, 0.4979], ["Ge", 0.3295, 0.3838, 0.522], ["O", 0.2926, 0.7639, 0.2757], ["O", 0.9402, 0.6869, 0.6414], ["O", 0.3045, 0.8793, 0.7485], ["Si", 0.7257, 0.3947, 0.3524], ["O", 0.7098, 0.7419, 0.8805], ["O", 0.4137, 0.9152, 0.3646], ["Si", 0.6574, 0.0503, 0.8856], ["O", 0.5759, 0.6255, 0.0087], ["N", 0.0773, 0.494, 0.7828]]}, "run_times": ["r²SCAN and HSE06 on the channel's crystal in our DFT code (4 atoms): 11 s on 16 vCPUs (Intel Xeon).", "melt, quench and vibrations of the glass with PET-MAD, 6 runs (118 atoms): 2,638 to 5,033 s each on 4 vCPUs (AMD EPYC).", "r²SCAN relaxation of the glass in our DFT code, 6 runs (118 atoms): 192 to 680 s each on 16 vCPUs (AMD EPYC, Intel Xeon).", "levels of the glass in our DFT code, once with HSE06 and twice with dielectric-dependent PBE0, 6 runs (118 atoms): 280 to 522 s each on 16 vCPUs (AMD EPYC, Intel Xeon).", "melt and quench of the insulator on the channel with PET-MAD, 10 runs (303 atoms): 642 to 4,480 s each on 16 vCPUs (AMD EPYC, Intel Xeon).", "r²SCAN relaxation of the stack in our DFT code, 10 runs (393 atoms): 382 to 1,134 s each on 16 vCPUs (AMD EPYC, Intel Xeon)."]}